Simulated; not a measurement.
{"formula": "Sr2MnNpO6", "space_group": "P2_1/c", "property": "magnetic ordering temperature, exchange couplings and magnons", "method": {"name": "r²SCAN linear response, with a classical Monte Carlo", "program": "The DFT code and UppASD 6.0.2", "known_error": "On insulators it came within a fifth of the measured ordering temperature for 10 of 16 in our first test, but within a quarter for only 3 of 11 in a second, where it gave 0.5 to 5 times the measured one."}, "notes": ["The spins are turned slightly, with all the electrons free to relax, and the energy is mapped on E = −Σ J e·e over pairs of unit vectors, so a positive J favours parallel spins.", "The response is on a k-mesh of 64 points, with 212 empty bands and a smearing of 0.05 eV.", "The response leaves out the U with which the crystal was relaxed.", "The Curie–Weiss temperature is much rougher than an ordering temperature, and can have the wrong sign where couplings compete.", "For Cr, Mn, Fe and Ni, r²SCAN's couplings are about 1.1 to 1.7 times too strong (judging by Alaei et al., arXiv:2504.15764). Classical spins order too low, which partly hides that in the temperature.", "The remaining notes are on the crystal's structure and ground state.", "The ground state's moments on neptunium are the spins alone, without the orbital moments that spin–orbit coupling brings. The real moments on neptunium, and their order, may be quite different, or they may vanish.", "In our tests on oxides, the gap in r²SCAN with a U missed measured ones by 0.5 eV on average, and was about as often too wide as too narrow.", "r²SCAN+U can choose the wrong magnetic order, or give one to a crystal that really has none."], "structure": {"cell": {"a": 5.806, "b": 5.86, "c": 10.05, "beta": 125.17}, "sites": [["Sr", "4e", 0.2415, 0.0361, 0.749], ["Mn", "2a", 0, 0, 0], ["Np", "2d", 0.5, 0, 0.5], ["O", "4e", 0.1771, 0.2081, 0.4614], ["O", "4e", 0.2511, 0.7161, 0.4585], ["O", "4e", 0.3298, 0.0206, 0.2533]], "relaxed_in": "r²SCAN+U (U = 1.7 eV on Mn and 1 eV on Np)", "starting_structure": "a calculated one from the Alexandria database"}, "values": {"curie_temperature_K": null}, "ground_state": {"method": "r²SCAN+U", "program": "dft", "energy_above_hull_meV_per_atom": 3, "magnetic_order": "ferromagnetic"}, "notes_on_the_results": {"notes": ["Because of the f moments of Np, none of the figures below is given as a value.", "In this calculation it is an insulator. Its spins are Mn 4.64 and Np 1.35 μB, with what they induce around them. Spin–orbit coupling is left out, and the functional describes the f moments of Np badly, so what follows may be far from the truth.", "The chief couplings in meV, each with the first atom's number of such neighbours: Mn–Np +27.2 (2 at 4.11 Å), +27.1 (4 at 4.12 Å); Mn–Mn −2.7 (10 at 5.82 Å), −2.7 (2 at 5.86 Å).", "All of one atom's couplings add up to: Mn +134, Np +166 meV. The model fades them out between 7 and 14 Å, and each sum is of the faded ones, though the chief couplings are given whole.", "In the model this order is stable against every small turn, so no spiral, canting or other order lies lower.", "In a classical Monte Carlo (UppASD) it orders at 410 K, against 583 K in mean field. The Curie–Weiss temperature is +236 K for these classical spins.", "Magnons, by UppASD's linear spin-wave theory without anisotropy: their band is 311 meV wide, and the stiffness D of ħω = Dq² is 272 meV Å². That is an exchange stiffness A of 4.7 pJ/m.", "With the same couplings, quantum spins that all had one S would have mean-field and Curie–Weiss temperatures (S + 1)/S times as large as these classical ones. But the model's moments differ in size, and if the real spins do too, no such factor holds."]}, "run_times": {"this_property": ["r²SCAN single point (20 atoms, 60 k-points, spin-polarised, light settings): 20 s on 16 vCPUs (Intel Xeon).", "r²SCAN single point with exchange couplings (20 atoms, 64 k-points, spin-polarised): 2.4 min on 16 vCPUs (AMD EPYC).", "UppASD, classical Heisenberg Monte Carlo temperature scan with the model's ground state and spin waves (4 spins and 340 couplings per cell, supercells of some thousands of spins): 19 s on 16 vCPUs (AMD EPYC).", "Together these used 49 vCPU-minutes."]}}